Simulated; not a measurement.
{"formula": "Fe4Al13", "space_group": "C2/m", "property": "a calculation that gave no result", "of": {"calculation": "the phonons' Boltzmann equation", "settings": {"functional": "r2SCAN", "temperature": 300, "grain": 100}}, "method": {"name": "the phonons' Boltzmann equation, for the crystal as relaxed in r²SCAN", "program": "dft"}, "notes": ["The remaining notes are on the crystal's structure and ground state.", "r²SCAN can give a metal moments that are too large, or that the real one lacks, and can choose the wrong order."], "caution": "The crystal's structure or ground state is in some doubt; see the notes after the results.", "structure": {"cell": {"a": 15.318, "b": 8, "c": 12.318, "beta": 107.78}, "sites": [["Fe", "4i", 0.0967, 0, 0.5144], ["Fe", "4i", 0.098, 0, 0.8764], ["Fe", "4i", 0.4091, 0, 0.512], ["Fe", "4i", 0.4153, 0, 0.118], ["Fe", "8j", 0.1805, 0.2942, 0.2233], ["Al", "2a", 0, 0, 0], ["Al", "4h", 0, 0.251, 0.5], ["Al", "4i", 0.0207, 0, 0.671], ["Al", "4i", 0.1743, 0, 0.2186], ["Al", "4i", 0.1945, 0, 0.7287], ["Al", "4i", 0.2599, 0, 0.5441], ["Al", "4i", 0.2629, 0, 0.9637], ["Al", "4i", 0.415, 0, 0.7135], ["Al", "4i", 0.4259, 0, 0.9202], ["Al", "4i", 0.4338, 0, 0.3265], ["Al", "8j", 0.0072, 0.2342, 0.1688], ["Al", "8j", 0.1318, 0.2134, 0.3907], ["Al", "8j", 0.1376, 0.2185, 0.0225], ["Al", "8j", 0.1779, 0.2794, 0.8352], ["Al", "8j", 0.1854, 0.2828, 0.6113]], "relaxed_in": "r²SCAN", "starting_structure": "a calculated one from the Materials Project"}, "ground_state": {"method": "r²SCAN", "program": "dft", "energy_above_hull_meV_per_atom": 0, "magnetic_order": "antiferromagnetic", "kind_of_order_is_decided_in_this_method": false}, "notes_on_the_results": {"notes": ["The conductivity isn't settled, since in 2 of the first 2 pairs of displaced supercells the electrons settled with other magnetic moments than the crystal's at rest. The supercells have other k-points and another smearing than the ground state, which can change a metal's moments too.", "The remaining notes are on the crystal's structure and ground state.", "The magnetic order is undecided, since the lowest states are too close to rank with confidence."]}, "run_times": {"this_calculation": ["Drawing of randomly displaced supercells: 20 s on 4 vCPUs (AMD EPYC).", "r²SCAN single point, 2 runs (510 atoms, 4 k-points, spin-polarised): 60 min to 1.8 h each on 32 vCPUs (Intel Xeon).", "r²SCAN single point, 2 runs (306 atoms, 6 k-points, spin-polarised): 27 to 41 min each on 16 vCPUs (AMD EPYC).", "Together these used 109 vCPU-hours."]}}